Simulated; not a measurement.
{"formula": "Fe2CoP", "space_group": "I-4", "property": "magnetic ground state among collinear orders", "method": {"name": "r²SCAN", "program": "dft", "known_error": "On metals of V to Ni other than oxides and halides in our tests, it told rightly whether a magnet has a net moment or is an antiferromagnet in 82 of 96, made strong magnets' net moments 14% too large on average, and gave moments to 13 of 22 that have no magnetic order. Its competing phases and elements may have used any of our builds. Put on one zero, their energies agreed within 0.13 meV per atom in nine of ten, but about one magnetic run in fifty ended in another state."}, "notes": ["The moments are spins alone, and a site's is that within a sphere whose radius is about 0.4 of its atom's shortest bond.", "A label such as Fe1 counts that element's sites, in the structure's order.", "Moments that are too large can reverse the polarisation's sign, as they do in iron.", "r²SCAN puts the magnetic metals Cr, Fe and Co too low in energy beside many of their compounds, so one that has been made can seem unstable, most of all where that element is among its competing phases.", "In our tests r²SCAN made most magnetic metals' net moments too large, a few by over half. A weak moment can be several times too large, and even a large one may not be real."], "caution": "Some of these results are doubtful; see the notes after them.", "structure": {"cell": {"a": 8.991, "c": 4.425}, "sites": [["Fe", "8g", 0.0409, 0.1342, 0.2386], ["Fe", "8g", 0.0761, 0.6111, 0.0278], ["Co", "8g", 0.1636, 0.7211, 0.4953], ["P", "8g", 0.0551, 0.2114, 0.738]], "relaxed_in": "r²SCAN", "starting_structure": "a calculated one from the Alexandria database"}, "values": {"magnetic_order": "ferromagnetic", "kind_of_order_is_decided_in_this_method": true, "net_moment_μB_per_formula_unit": 6.06, "magnetisation_T": 1.58, "site_moments_μB": {"Fe1": 2.28, "Fe2": 2.73, "Co": 1.33, "P": -0.06}, "spin_polarisation_at_fermi_level_percent": -60, "list_of_orders": [{"order": "parallel spins", "energy_meV_per_magnetic_atom": 0}, {"order": "spins opposed in none of the Fe2–Fe2 pairs at 2.42 Å, all of the Co–Fe1 pairs at 2.46 Å, none at 2.52 Å, none of the Fe2–Fe2 pairs at 2.61 Å and none of the Fe1–Fe2 pairs at 2.69 Å", "energy_meV_per_magnetic_atom": 86}, {"order": "spins opposed in none of the Fe2–Fe2 pairs at 2.42 Å, none of the Co–Fe1 pairs at 2.46 Å, all at 2.52 Å, none of the Fe2–Fe2 pairs at 2.61 Å and all of the Fe1–Fe2 pairs at 2.69 Å (0.9 μB on Co)", "energy_meV_per_magnetic_atom": 88}, {"order": "spins opposed in all of the Fe2–Fe2 pairs at 2.42 Å, all of the Co–Fe1 pairs at 2.46 Å, half at 2.52 Å, half of the Fe2–Fe2 pairs at 2.61 Å and half of the Fe1–Fe2 pairs at 2.69 Å (0.4 to 1.0 μB on Co)", "energy_meV_per_magnetic_atom": 190}]}, "ground_state": {"method": "r²SCAN", "program": "dft", "energy_above_hull_meV_per_atom": 70}, "notes_on_the_results": {"notes": ["By their coarse meshes of k-points, the list's energies can be several meV off.", "The polarisation is averaged over about 0.1 eV, and is negative since it favours the minority spin.", "This is the lowest state found from 24 collinear starts. The list's distances and energies, per Fe or Co atom, are from rougher runs with fewer k-points, on the structure relaxed from parallel spins. With the two compared states relaxed and with the full k-points, the best other state lies 61 meV per Fe or Co atom higher. The list leaves out further states, from +88 up.", "The best other state, which lay at +86 meV per Fe or Co atom in the rougher runs, has relaxed into a structure that differs from the ground state's by a strain of up to 1.8% and shifts of up to 0.17 Å. A start with parallel spins that is relaxed from there reaches no clearly lower form."]}}